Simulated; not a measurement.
{"formula": "KTiIO6", "space_group": "P312", "property": "refractive index and optical absorption", "method": {"name": "r²SCAN by independent particles, moved to HSE06's gap, without excitons, local fields, phonons or spin–orbit coupling", "program": "dft", "known_error": "In our tests on 54 crystals with direct gaps over 1.2 eV, it missed the refractive index measured below the gap by 3% on average, while Abbe numbers were about a quarter too high, and absorption near the edge was often only half the measured."}, "notes": ["If p, d or f levels of I form a band edge, spin–orbit coupling mixes them, which can brighten a weak or forbidden transition, though not one that parity forbids, and can shrink the spread between polarisations.", "The onsets share the error of HSE06's gap. In our tests on 25 oxides of early transition metals to which it gave 2 to 4 eV, HSE06 missed the measured gap, mostly an edge of absorption, by 0.4 eV on average, and was usually too wide.", "The remaining notes are on the crystal's structure and ground state.", "The gap in r²SCAN is typically 20 to 30% too narrow, by our tests."], "structure": {"cell": {"a": 5.17, "c": 5.934}, "sites": [["K", "1a", 0, 0, 0], ["Ti", "1d", "1/3", "2/3", 0.5], ["I", "1f", "2/3", "1/3", 0.5], ["O", "6l", 0.3924, 0.0124, 0.6803]], "relaxed_in": "r²SCAN", "starting_structure": "a calculated one, made by putting other elements into a structure from the Materials Project or the Crystallography Open Database and relaxing it with the learned potential PET-OMat"}, "values": {"refractive_index_at_long_wavelengths": 1.84, "electronic_permittivity": 3.4, "refractive_index_at_589_nm": 1.89, "refractive_index_at_589_nm_by_polarisation": {"across c": 1.94, "along c": 1.78}, "birefringence_at_long_wavelengths": 0.143, "birefringence_at_589_nm": 0.162, "abbe_number": 27, "onset_of_direct_absorption_at_1_per_μm_eV": 4.48, "onset_above_band_gap_eV": 0.71, "onset_of_direct_absorption_at_10_per_μm_eV": 4.85, "direct_absorption_at_589_nm_per_μm": 0, "efficiency_of_an_ideal_solar_cell_0.5_μm_thick_by_direct_absorption_percent": 0.0}, "ground_state": {"method": "r²SCAN", "program": "dft", "energy_above_hull_meV_per_atom": 12, "magnetic_order": "none"}, "notes_on_the_results": {"notes": ["Every transition is moved up by 1.22 eV, which makes the least direct gap 3.98 eV, as in HSE06. The band gap in HSE06 is 3.77 eV, and without phonons nothing is absorbed between the two.", "The transition across r²SCAN's least direct gap, at Γ, is weak: its Kane energy 2|p|²/m is 0.03 eV, as a mean over polarisations (0.00 across c and 0.08 along c). The first transition at that point whose mean Kane energy is 1 eV or more lies 1.00 eV higher.", "Direct absorption that is under 1 per μm, but can still matter in a thick piece, begins at the least direct gap of 3.98 eV.", "Some polarisation reaches 1 per μm at 4.43 eV, and at 4.57 eV all of them do, a spread of 0.14 eV. By axis, it is first reached at 4.43 eV across c and 4.57 eV along c.", "Up to 11 eV, the mean ε₂, smoothed by 0.1 eV, has 5 peaks, of which the lowest in energy and the most prominent are 2.8 at 5.1 eV, 3.0 at 6.2 eV, 4.6 at 8.1 eV and 4.8 at 10.0 eV."]}, "run_times": {"this_property": ["HSE06 single point with band energies (9 atoms, 81 k-points, bands at 3 k-points): 11 s on 16 vCPUs (AMD EPYC).", "r²SCAN single point with independent-particle optics (9 atoms, 150 k-points, 75-point k-mesh for the optics, 72 bands, k·p interpolation between the k-points): 37 s on 4 vCPUs (Intel Xeon).", "r²SCAN single point with independent-particle optics (9 atoms, 150 k-points, 1 k-point for the optics, 21 empty bands): 13 s on 4 vCPUs (Intel Xeon).", "Together these used 6.3 vCPU-minutes."]}}